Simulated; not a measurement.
{"formula": "Pd3In2Bi2", "space_group": "R-3m", "property": "plasma frequency and Fermi velocity", "method": {"name": "r²SCAN+rVV10", "program": "The DFT code and BoltzTraP2 26.3.1", "known_error": "In our tests on 28 metals, its plasma frequencies missed the measured ones by 13% in the median and were mostly too high, most of all in the magnets Fe and FeSn, at 1.7 and 2.6 times the measured."}, "notes": ["BoltzTraP2 interpolated the bands from 396 irreducible k-points. The sums over the Fermi surface are at 300 K, without spin–orbit coupling. The plasma frequency is Drude's, unscreened. All electrons are taken to have one mean free path λ, which isn't calculated. Correlations that make electrons heavier are left out."], "values": {"plasma_frequency_eV": 5.04, "rms_fermi_velocity_1e5_m_per_s": 7.29, "resistivity_times_mean_free_path_1e-16_ohm_m2": 14.6, "lowest_plasma_frequency_eV": 4.8, "highest_plasma_frequency_eV": 5.16, "resistivity_times_mean_free_path_along_best_axis_1e-16_ohm_m2": 14.0, "resistivity_times_mean_free_path_along_worst_axis_1e-16_ohm_m2": 16.0}, "structure": {"cell": {"a": 4.545, "c": 25.338}, "sites": [["Pd", "3a", 0, 0, 0], ["Pd", "6c", 0, 0, 0.2615], ["In", "6c", 0, 0, 0.3736], ["Bi", "6c", 0, 0, 0.1196]], "relaxed_in": "r²SCAN+rVV10", "starting_structure": "a calculated one from the Alexandria database"}, "ground_state": {"method": "r²SCAN+rVV10", "program": "dft", "energy_above_hull_meV_per_atom": 54, "magnetic_order": "none"}, "notes_on_the_results": {"notes": ["The plasma frequency is 5.16 eV in the ab plane and 4.80 along c, with a root mean square of 5.04. On their own k-mesh, these sums have 0.39 states per eV and atom at the Fermi level.", "The resistivity times λ is 14.0 × 10⁻¹⁶ Ω m² in the ab plane and 16.0 along c, with a harmonic mean of 14.6."]}, "run_times": {"this_property": ["r²SCAN+rVV10 single point with band energies (7 atoms, 338 k-points, bands at 58 k-points): 16 s on 4 vCPUs (AMD EPYC).", "r²SCAN+rVV10 single point with band energies, 4 runs (7 atoms, 338 k-points): from 12 s (bands at 144 k-points) to 16 s (bands at 320 k-points) on 16 vCPUs (AMD EPYC), summing to 58 s.", "BoltzTraP2, band interpolation and Boltzmann transport, 3 runs (7 atoms, 6 bands): from 9 s (58 irreducible k-points) to 11 s (144 irreducible k-points) on 4 vCPUs (AMD EPYC), summing to 30 s.", "Together these used 19 vCPU-minutes."]}}